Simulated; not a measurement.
{"formula": "V12AuAl3", "space_group": "Pmmm", "property": "altermagnetism and spin splitting", "method": {"name": "r²SCAN", "program": "dft", "known_error": "Its classing of a given order agreed with a second analysis for all 137 antiferromagnets in our tests, so it is as sure as the calculated order and structure."}, "notes": ["In the calculated order, spins are opposed in all of the V2–V2 pairs at 2.31 Å and in all of the V3–V4 pairs at 2.37 Å. An element's sites are numbered as they come in the structure. The real crystal's pattern can be another.", "The values leave out spin–orbit coupling.", "The remaining notes are on the crystal's structure and ground state.", "r²SCAN can give a metal moments that are too large, or that the real one lacks, and can choose the wrong order."], "caution": "Some of these results are doubtful; see the notes after them.", "structure": {"cell": {"a": 4.808, "b": 4.859, "c": 9.624}, "sites": [["V", "2i", 0.2483, 0, 0], ["V", "2j", 0.2595, 0, 0.5], ["V", "2r", 0, 0.5, 0.1248], ["V", "2r", 0, 0.5, 0.3707], ["V", "4v", 0.5, 0.2472, 0.2533], ["Au", "1f", 0.5, 0.5, 0], ["Al", "1h", 0.5, 0.5, 0.5], ["Al", "2q", 0, 0, 0.2507]], "relaxed_in": "r²SCAN", "starting_structure": "a calculated one from the Alexandria database"}, "values": {"is_altermagnet": false, "largest_spin_moment_within_a_sphere_μB": 1.09, "best_other_order_less_best_altermagnet_meV_per_magnetic_atom": -0.7}, "ground_state": {"method": "r²SCAN", "program": "dft", "energy_above_hull_meV_per_atom": 64, "magnetic_order": "antiferromagnetic"}, "notes_on_the_results": {"notes": ["It isn't an altermagnet, since a translation takes one spin's atoms to the other's, which makes the two spins' bands the same at every k-point. Of the orders that were searched, the best altermagnet lies within 4 meV per V of it, which is too close to rank.", "The remaining notes are on the crystal's structure and ground state.", "In its magnetic order, a distortion shifts atoms by up to 0.01 Å, which is averaged out in the structure that is given."]}}